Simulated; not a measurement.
{"series": "MoOF* → MoO* + F*, on the clean faces of conductors", "what_changes": "the face", "about": "These values are gathered from the members' own records, and the series may have further members that aren't given here. A pair of members is compared in the methods that have both. The methods disagree on it if two put it in opposite orders, each by more than any stated margin, and it's otherwise too close to tell if one is within that margin. Signs are counted likewise. A percentage is null where the mean size is within the margin. Agreement between methods doesn't show that they're right.", "quantities": [{"quantity": "the reaction's energy, in eV", "methods_and_checks": ["Plane-wave PAW DFT. rev-vdW-DF2 made the structures and vibrations, from starts that learned potentials proposed, and r²SCAN+rVV10, optB88-vdW and RPBE are single points on those structures. optB88-vdW is close kin to rev-vdW-DF2, so their agreement shows little, and RPBE has no dispersion, so it binds large fragments too weakly. A star marks what is adsorbed. Each fragment is alone in its cell on a clean face, where a film that grows is crowded and rough. Energies are electronic, with no zero-point energy unless they say so. Against 9 binding energies of H, O and small molecules on Ru, Rh and Ir, derived from measurements, the mean absolute error was 0.33 eV (29% of the mean size) in rev-vdW-DF2, 0.49 (43%) in r²SCAN+rVV10, 0.33 (29%) in optB88-vdW and 0.29 (25%) in RPBE. In rev-vdW-DF2, all of them were too strong. RPBE's error is mostly that of NH₃ and two alkanes, which it binds too weakly or not at all. In rev-vdW-DF2, 7 differences between them of over 0.2 eV (0.61 on average) were 25% off, and 100% had the right sign. So rev-vdW-DF2 missed our pass mark (0.2 eV and 25%, with differences under 50% off and 85% right in sign). Trends between faces are barely tested. No measured case had a halogen, a precursor or a large ligand, or was on Mo or a compound. In all 26 whole reactions that were checked against tabulated enthalpies (of metal halides, carbonyls and RuO₄), all four methods put the way from the gaseous precursor to the film too far uphill, by a mean 1.6 to 1.9 eV a molecule (47% to 57% of the mean size). Their spread doesn't show this error, and how it's shared among the steps is unknown."], "members": [{"member": "Mo(110)", "rev-vdW-DF2": 0.53, "r²SCAN+rVV10": 0.42, "optB88-vdW": 0.5, "RPBE": 0.72}, {"member": "Mo(111)", "rev-vdW-DF2": 0.26, "r²SCAN+rVV10": 0.4, "optB88-vdW": 0.24, "RPBE": -0.02}, {"member": "Mo(321)", "rev-vdW-DF2": -0.49, "r²SCAN+rVV10": -0.59, "optB88-vdW": -0.49, "RPBE": -0.58}], "agreement": {"margin": 0.05, "all methods but RPBE": {"on_each_member's_sign": {"agree": 3, "disagree": 0}, "on_each_pair's_order": {"agree": 2, "disagree": 0, "too_close_to_tell": 1}}, "all methods": {"on_each_member's_sign": {"agree": 2, "disagree": 0, "too_close_to_tell": 1}, "on_each_pair's_order": {"agree": 2, "disagree": 0, "too_close_to_tell": 1}}, "r²SCAN+rVV10 against rev-vdW-DF2": {"on_each_member's_sign": {"agree": 3, "disagree": 0}, "on_each_pair's_order": {"agree": 2, "disagree": 0, "too_close_to_tell": 1}, "mean_difference": -0.0233, "mean_absolute_difference_as_percent_of_the_mean_size": 27.3, "mean_absolute_difference_in_changes_between_members_as_percent_of_their_mean_size": 24.5}, "optB88-vdW against rev-vdW-DF2": {"on_each_member's_sign": {"agree": 3, "disagree": 0}, "on_each_pair's_order": {"agree": 3, "disagree": 0}, "mean_difference": -0.0167, "mean_absolute_difference_as_percent_of_the_mean_size": 3.9, "mean_absolute_difference_in_changes_between_members_as_percent_of_their_mean_size": 2.9}, "RPBE against rev-vdW-DF2": {"on_each_member's_sign": {"agree": 2, "disagree": 0, "too_close_to_tell": 1}, "on_each_pair's_order": {"agree": 3, "disagree": 0}, "mean_difference": -0.06, "mean_absolute_difference_as_percent_of_the_mean_size": 43.7, "mean_absolute_difference_in_changes_between_members_as_percent_of_their_mean_size": 46.1}}}, {"quantity": "the barrier, as the rise from the reactants to the highest of them, the top and the products, in eV", "methods_and_checks": ["Plane-wave PAW DFT. rev-vdW-DF2 made the structures and vibrations, from starts that learned potentials proposed, and r²SCAN+rVV10, optB88-vdW and RPBE are single points on those structures. optB88-vdW is close kin to rev-vdW-DF2, so their agreement shows little, and RPBE has no dispersion, so it binds large fragments too weakly. A star marks what is adsorbed. Each fragment is alone in its cell on a clean face, where a film that grows is crowded and rough. Energies are electronic, with no zero-point energy unless they say so. Against 15 barriers of small molecules on Ru, Rh, Ir and NiAl, derived from measurements (three are those of functionals that match molecular beams, one of them RPBE), the mean absolute error was 0.41 eV (46% of the mean size) in rev-vdW-DF2, 0.50 (55%) in r²SCAN+rVV10, 0.35 (39%) in optB88-vdW and 0.16 (18%) in RPBE. On average rev-vdW-DF2 put the 7 from the gas 0.56 eV (77%) too low, the 5 splittings on the surface 0.29 eV (31%) too low and the 3 recombinations 0.28 eV (22%) too high. In rev-vdW-DF2, 29 differences between them of over 0.2 eV (0.87 on average) were 58% off, and 86% had the right sign. So rev-vdW-DF2 missed our pass mark (0.2 eV and 25%, with differences under 50% off and 85% right in sign). RPBE met it. Trends between faces are barely tested. No measured case had a halogen, a precursor or a large ligand, or was on Mo or a silicide. In all 26 whole reactions that were checked against tabulated enthalpies (of metal halides, carbonyls and RuO₄), all four methods put the way from the gaseous precursor to the film too far uphill, by a mean 1.6 to 1.9 eV a molecule (47% to 57% of the mean size). Their spread doesn't show this error, and how it's shared among the steps is unknown."], "members": [{"member": "Mo(110)", "rev-vdW-DF2": 0.78, "r²SCAN+rVV10": 0.76, "optB88-vdW": 0.76, "RPBE": 0.91}, {"member": "Mo(111)", "rev-vdW-DF2": 0.42, "r²SCAN+rVV10": 0.53, "optB88-vdW": 0.4, "RPBE": 0.15}, {"member": "Mo(321)", "rev-vdW-DF2": 0.45, "r²SCAN+rVV10": 0.44, "optB88-vdW": 0.44, "RPBE": 0.45}], "agreement": {"margin": 0.05, "all methods but RPBE": {"on_each_member's_sign": {"agree": 3, "disagree": 0}, "on_each_pair's_order": {"agree": 2, "disagree": 0, "too_close_to_tell": 1}}, "all methods": {"on_each_member's_sign": {"agree": 3, "disagree": 0}, "on_each_pair's_order": {"agree": 2, "disagree": 1}}, "r²SCAN+rVV10 against rev-vdW-DF2": {"on_each_member's_sign": {"agree": 3, "disagree": 0}, "on_each_pair's_order": {"agree": 2, "disagree": 0, "too_close_to_tell": 1}, "mean_difference": 0.0267, "mean_absolute_difference_as_percent_of_the_mean_size": 8.5, "mean_absolute_difference_in_changes_between_members_as_percent_of_their_mean_size": 36.1}, "optB88-vdW against rev-vdW-DF2": {"on_each_member's_sign": {"agree": 3, "disagree": 0}, "on_each_pair's_order": {"agree": 2, "disagree": 0, "too_close_to_tell": 1}, "mean_difference": -0.0167, "mean_absolute_difference_as_percent_of_the_mean_size": 3.0, "mean_absolute_difference_in_changes_between_members_as_percent_of_their_mean_size": 2.8}, "RPBE against rev-vdW-DF2": {"on_each_member's_sign": {"agree": 3, "disagree": 0}, "on_each_pair's_order": {"agree": 2, "disagree": 0, "too_close_to_tell": 1}, "mean_difference": -0.0467, "mean_absolute_difference_as_percent_of_the_mean_size": 24.2, "mean_absolute_difference_in_changes_between_members_as_percent_of_their_mean_size": 111.1}}}]}